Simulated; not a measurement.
{"formula": "Ga4AlSb5", "space_group": "R3m", "property": "point defect", "of": {"defect": "Ga vacancy", "site": ["Ga", "3a", 0, 0, 0]}, "method": {"name": "r²SCAN+rVV10 supercell at one k-point, searched from several starting structures in PBEsol, corrected for its size, and set against HSE06's band edges", "program": "VASP 6.6.1, with our DFT code for the band edges and the permittivity, and pydefect 0.10.1 for the correction", "known_error": "This sort of defect wasn't checked systematically, but donors' levels deeper than 0.1 eV were 0.4 eV from measured ones on average, and anion vacancies' 0.6 eV, and localised holes were up to 0.8 eV too deep; formation energies were 0.5 eV off for Schottky and Frenkel pairs, nearly all in halides, and a like calculation of neutral oxygen vacancies was 0.8 eV off."}, "notes": ["Charges from +1 to −3 were calculated, in a supercell of 70 atoms whose images lie 11.4 Å apart. There, at one mean-value k-point, away from Γ, VASP relaxed 24 defect structures with PBEsol, and then, with r²SCAN+rVV10, the best at each charge that the defect held. A relaxation stops, often at its first step in the second functional, once it is predicted to gain under 4 meV more in the first or 8 meV in the second, and that gain is counted. One that runs out of steps may have up to 50 meV left. The size correction (after Kumagai and Oba) uses a static permittivity of 15.0 to 15.2 by axis. Of three sites it is on the one that is lowest at a charge of −3, by 0.01 and 0.07 eV in PBEsol. Its other charges were started only there, and on another site its levels may differ. Of the four sites that Ga has, only three were calculated.", "At a charge of −1 or above, the vacancy's holes can bond the anions around it in many ways. So further starting structures brought those anions together, or moved one towards the empty site. The most promising new structures, if any, were also relaxed in r²SCAN+rVV10, and count where it finds them clearly lower. A still lower one isn't ruled out.", "Only the nearest neighbours are listed, so longer bonds may be left out.", "The remaining notes are on the crystal's structure and ground state.", "Without spin–orbit coupling, a narrow gap in r²SCAN+rVV10 of a compound of Sb, Te, Hg or Tl can be too wide as well as too narrow.", "With spin–orbit coupling a gap in r²SCAN+rVV10 is usually too narrow, so it needn't be nearer the real one than the gap without."], "caution": "Some of these results are doubtful; see the notes after them.", "values": {"host_band_gap_eV": 0.96, "stable_charges": [-1, -2, -3], "further_charges_may_be_stable": true, "transition_levels": [{"charges": "-1/-2", "above_valence_band_eV": null, "below_conduction_band_eV": null}, {"charges": "-2/-3", "above_valence_band_eV": 0.71, "below_conduction_band_eV": 0.25, "kind": "hole localised at the defect"}], "formation_energy_with_fermi_level_at_valence_band_top_eV": {"-1": null, "-2": 2.53, "-3": 3.24}, "formation_energy_with_fermi_level_in_mid_gap_eV": 1.57, "growth_for_these_energies": {"favours_the_defect": "most", "chemical_potentials_from_elements_at_0_K_eV": {"Ga": -0.41}, "in_equilibrium_with": ["elemental Sb", "solid GaSb from the Materials Project"]}, "opposite_growth": {"chemical_potentials_from_elements_at_0_K_eV": {"Ga": 0.0}, "in_equilibrium_with": ["elemental Ga"], "adds_to_formation_energy_eV": 0.41}, "unpaired_electrons": {"-2": 1, "-3": 0}}, "structure": {"cell": {"a": 4.325, "c": 52.961}, "sites": [["Ga", "3a", 0, 0, 0], ["Ga", "3a", 0, 0, 0.2004], ["Ga", "3a", 0, 0, 0.3998], ["Ga", "3a", 0, 0, 0.6002], ["Al", "3a", 0, 0, 0.8], ["Sb", "3a", 0, 0, 0.0499], ["Sb", "3a", 0, 0, 0.2503], ["Sb", "3a", 0, 0, 0.4498], ["Sb", "3a", 0, 0, 0.6501], ["Sb", "3a", 0, 0, 0.8504]], "relaxed_in": "r²SCAN+rVV10", "starting_structure": "a guess, made by putting other elements into another crystal's structure, and relaxing or resizing it with learned potentials"}, "ground_state": {"method": "r²SCAN+rVV10", "program": "our DFT code", "energy_above_hull_meV_per_atom": 1, "magnetic_order": "none"}, "notes_on_the_results": {"notes": ["Aligned by the mean electrostatic potential, HSE06's valence-band top lies 0.15 eV below r²SCAN+rVV10's, and its conduction-band bottom 0.21 eV above r²SCAN+rVV10's, whose gap is 0.60 eV with the supercell's settings. These values leave out spin–orbit coupling, which narrows the ground state's gap by 0.21 eV. Unless it is said below, a deep level stays put while those edges move, so its depth changes by that edge's shift.", "The level (−1/−2) isn't given: a further hole may well be held like the one before it, but this method can't show how deeply. At the level (−2/−3) the hole is localised on and around one Sb (one with 3 Ga neighbours). Its energy is taken from the orbital that it empties, in the distorted cell with that orbital filled, since r²SCAN would spread it out, and moves with the valence-band top from r²SCAN to HSE06. In our tests holes that spread this far over their neighbours came out 0.2 to 0.3 eV too deep in a cell of the usual size. It isn't known whether the defect can turn positive.", "At a charge of −3, its 4 nearest Sb (at first 2.65 Å away) move about 0.35 Å inwards. At a charge of −2 the defect has the localised hole. 19% of its orbital is on one Sb, with 20% in all on two more Sb, up to 4.5 Å away. The first Sb's 3 bonds to Ga, of 2.63 to 2.66 Å, lengthen by between 0.00 and 0.04 Å.", "At a charge of +1 it or the atoms near it can rearrange, but the best such structure that was found misses being stable by 0.05 eV where it comes nearest: one Sb atom nearby moves 2.3 Å, into the empty site, and then has 3 Sb at 2.87 Å.", "The following capture's numbers are only for information, and aren't settled, since the carrier is loosely trapped, and in GaN such a one's emission came out 0.8 eV too low. At a charge of −2 the defect can capture an electron from the conduction-band bottom, which frees 0.25 eV. The atoms then move, by 2.3 amu^½ Å in mass-weighted distance, and give 0.15 eV to phonons, so the emission peaks at 0.11 eV. Of that relaxation, 0.05 eV is the correction for the cell's size, mostly for the ions' polarisation beyond it. The motion and its forces are only those within the cell. By the forces that set off that motion, the phonons' mean energy is 19 meV, and so the Huang–Rhys factor is 7.9. That makes the band 0.12 eV wide at half its height in the cold, and 0.21 eV at 300 K. The two states' parabolas cross 0.02 eV up, which is the classical barrier to capture without light. Any error in HSE06's gap passes into these energies.", "These further numbers aren't settled. States at a charge of 0 and −1 aren't counted, since this method can't put a further, loosely held hole on the same footing as the trapped first one. If they are counted, then by r²SCAN+rVV10's own states, at +1, 0, −1, −2 and −3, without the trapped one, (0/−1) lies 0.14 eV inside the valence band, and (−1/−2) lies 0.23 eV above the valence-band top. A carrier in a wide orbital is counted from its band edge there, and moves with it from r²SCAN to HSE06. The energy of so spread a hole depends on the cell. At its one k-point, the perfect crystal's highest filled level lies 0.28 eV below the valence-band top.", "Whether a charge more positive than −1 is stable isn't known, since that turns on an energy that this method can't give.", "These numbers aren't settled, and are only for information. With the Fermi level at the valence-band top, the formation energy came out at 2.49 eV at a charge of +1, 2.44 eV or less at 0 and 2.46 eV or less at −1. A bound isn't a run's energy, but that of the next charge with a weakly bound carrier added."]}, "run_times": {"this_property": ["Our DFT code, r²SCAN single point, 2 runs (10 atoms): 9 s (49 k-points) and 15 s (169 k-points) on 4 vCPUs (AMD EPYC).", "Our DFT code, r²SCAN single point with band energies, 3 runs (10 atoms, 100 k-points): from 14 s (bands at 7 k-points) to 27 s (bands at 55 k-points) on 4 vCPUs (AMD EPYC), summing to 57 s.", "Our DFT code, HSE06 single point with band energies (10 atoms, 64 k-points, bands at 2 k-points): 2.0 min on 16 vCPUs (AMD EPYC).", "Our DFT code, r²SCAN DFPT Γ-point phonons, permittivity and Born charges with their ground state (10 atoms, 169 k-points, further k-points of its own for the field's response): 4.4 min on 16 vCPUs (AMD EPYC).", "pydefect, finite-size charge corrections, 33 runs: 2 to 5 s each on 4 vCPUs, summing to 77 s.", "Its runs, timed or not, include those on the perfect crystal, and any on an element, but not those behind its hull of competing phases."]}}